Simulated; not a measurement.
{"formula": "Yb2NiRuO6", "space_group": "C2/m", "property": "magnetic ground state among collinear orders", "method": {"name": "r²SCAN+U (U = 2.4 eV on Ni)", "program": "dft", "known_error": "On oxides and halides with a U in our tests, it told rightly whether a magnet has a net moment or is an antiferromagnet in 158 of 184, missed measured ordered moments by 0.3 μB on average, and gave an order to 10 of 11 that really have none."}, "notes": ["The moments are spins alone, and a site's is that within a sphere whose radius is about 0.4 of its atom's shortest bond. That holds only a third to three quarters of a 4d or 5d ion's spin.", "A label such as O1 counts that element's sites, in the structure's order.", "The values with spin–orbit coupling rest on a further run, with no atom moved and the spins started along c. All the others leave it out.", "r²SCAN binds trivalent Yb too weakly, by about 0.6 eV for each Yb atom beyond its usual error, and divalent YbCl₂ by 0.4, in our tests against measurement. It also puts Yb's filled 4f levels too high, which narrows the gap of a compound of divalent Yb or closes it.", "The magnetic orders were compared without spin–orbit coupling, which is strong on Ru, and can change which is lowest."], "caution": "Some of these results are doubtful; see the notes after them.", "structure": {"cell": {"a": 9.446, "b": 5.381, "c": 5.431, "beta": 124.7}, "sites": [["Yb", "4i", 0.2494, 0, 0.7221], ["Ni", "2a", 0, 0, 0], ["Ru", "2d", 0, 0.5, 0.5], ["O", "4i", 0.2603, 0, 0.1423], ["O", "8j", 0.0691, 0.2515, 0.3238]], "relaxed_in": "r²SCAN+U (U = 2.4 eV on Ni)", "starting_structure": "a calculated one from the Open Quantum Materials Database"}, "values": {"magnetic_order": "ferrimagnetic", "kind_of_order_is_decided_in_this_method": false, "net_moment_μB_per_formula_unit": 2.0, "magnetisation_T": 0.21, "site_moments_μB": {"Yb": 0.68, "Ni": -1.64, "Ru": 1.36, "O1": 0.09, "O2": 0.07}, "spin_polarisation_at_fermi_level_percent": -100, "whole_band_gap_of_the_insulating_spin_eV": 2.49, "with_spin_orbit": {"sizes_of_spin_moments_μB": {"Yb": 0.6, "Ni": 1.63, "Ru": 1.33}, "net_spin_moment_μB_per_formula_unit": 1.79}, "without_it_on_the_same_k_points": {"sizes_of_spin_moments_μB": {"Yb": 0.68, "Ni": 1.64, "Ru": 1.36}, "net_spin_moment_μB_per_formula_unit": 2.0}, "list_of_orders": [{"order": "the ground state's order (spins opposed in all of the Ni–Ru pairs at 3.83 Å, all at 3.88 Å and none of the Ru–Yb pairs at 3.21 Å)", "energy_meV_per_magnetic_atom": -9.1}, {"order": "spins opposed in half of the Ni–Ru pairs at 3.83 Å, none at 3.88 Å and none of the Ru–Yb pairs at 3.21 Å", "energy_meV_per_magnetic_atom": -3.3}, {"order": "spins opposed in half of the Ni–Ru pairs at 3.83 Å, all at 3.88 Å and all of the Ru–Yb pairs at 3.21 Å", "energy_meV_per_magnetic_atom": -3.0}, {"order": "parallel spins", "energy_meV_per_magnetic_atom": 0}, {"order": "Ru opposed to Yb and Ni (spins opposed in all of the Ni–Ru pairs at 3.83 Å, all at 3.88 Å and all of the Ru–Yb pairs at 3.21 Å)", "energy_meV_per_magnetic_atom": 12.7}, {"order": "Ni and Ru opposed to Yb (spins opposed in none of the Ni–Ru pairs at 3.83 Å, none at 3.88 Å and all of the Ru–Yb pairs at 3.21 Å)", "energy_meV_per_magnetic_atom": 25}]}, "ground_state": {"method": "r²SCAN+U", "program": "dft", "energy_above_hull_meV_per_atom": 83}, "notes_on_the_results": {"notes": ["By their coarse meshes of k-points, the list's energies can be several meV off.", "The polarisation is averaged over about 0.1 eV, and is negative since it favours the minority spin.", "Another structure of this formula, one built by analogy with a form of Nd₂NiRuO₆, in space group P2_1/c, lies 60 meV per atom below the crystal.", "The magnetic order is undecided, since the lowest states are too close to rank with confidence. One of them has opposed spins and no net moment, and the values are for another. Ni and Ru spins are opposed in all of the Ni–Ru pairs at 3.82 Å and in all at 3.88 Å. The pairs of Ni and Ru spins that O bridges at over 140° are Ni–O–Ru at 3.82 Å (149°) and 3.88 Å (143°), all opposed.", "This is the lowest state found from 15 collinear starts. The list's distances and energies, per Yb or Ni or Ru atom, are from rougher runs with fewer k-points, on the structure relaxed from parallel spins. With the two compared states relaxed and with the full k-points, this state lies 9.2 meV per Yb or Ni or Ru atom below parallel spins. The list leaves out further states, from −2.8 up.", "The electrons with a U may settle in several states, and this is the lowest that a search found in this cell.", "It is a half-metal, with its gap in the majority spin.", "The crystal comes out as a metal with its U, which suits insulators: a U favours moments, and an order of charges or orbitals that would open a gap can be missed."]}}